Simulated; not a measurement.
{"formula": "BaAuGe", "space_group": "P-6m2", "property": "electric field gradients and quadrupole couplings", "method": {"name": "r²SCAN", "program": "dft", "known_error": "These runs use's own PAW data, which differ from the ground state's."}, "notes": ["The gradients are for atoms at rest. Vzz is the tensor's principal value of largest size. A coupling is the size of eQVzz/h, for the isotope's tabulated quadrupole moment Q (Stone, IAEA, INDC(NDS)-0833, 2021).", "Spin–orbit coupling is left out, which can move the gradients at and beside Au. In our tests it moved some heavy elements' by next to nothing, and Bi's in Bi₂Se₃ by over half."], "caution": "Some of these results are doubtful; see the notes after them.", "values": {"sites": {"Ba": {"Vzz_1e21_V_per_m2": -8.79, "asymmetry": 0.0, "isotope": "137Ba", "quadrupole_coupling_size_MHz": 50.2, "highest_NQR_line_MHz": 25.1}, "Au": {"Vzz_1e21_V_per_m2": 29.7, "asymmetry": 0.0, "Vzz_axis": "along c", "isotope": "197Au", "quadrupole_coupling_size_MHz": 393, "highest_NQR_line_MHz": 196}, "Ge": {"Vzz_1e21_V_per_m2": -6.48, "asymmetry": 0.0, "isotope": "73Ge", "quadrupole_coupling_size_MHz": 30.7, "highest_NQR_line_MHz": 5.12}}}, "structure": {"cell": {"a": 4.47, "c": 4.897}, "sites": [["Ba", "1a", 0, 0, 0], ["Au", "1d", "1/3", "2/3", 0.5], ["Ge", "1f", "2/3", "1/3", 0.5]], "relaxed_in": "r²SCAN", "starting_structure": "a calculated one from the Alexandria database"}, "ground_state": {"method": "r²SCAN", "program": "dft", "energy_above_hull_meV_per_atom": 37, "magnetic_order": "none"}, "notes_on_the_results": {"notes": ["By Löwdin's projections in the DFT code, Au's d orbitals hold 9.60 electrons, and dxy + dx²−y² − (dxz + dyz)/2 − dz² is −0.08, with z along the axis of Vzz. These counts move charge from anions to cations, so they compare only between sites with like neighbours, and to about 0.03 electron. A positive imbalance makes Vzz more positive, but uneven p orbitals, which aren't counted, often outweigh it.", "The gradient at Au is less sure than the known error says. Those of linear gold(I) were 11 to 38% too small, and those of square-planar gold(III) up to 1.9 mm/s off, most of all where the measured one is near zero.", "At Ba and Ge, a coarser mesh of k-points may change the gradient by up to a quarter, or by 0.04 × 10²¹ V/m² where it is small."]}, "run_times": {"this_property": ["r²SCAN single point with electric field gradients (3 atoms, 14,375 k-points): 64 s on 4 vCPUs (Intel Xeon).", "r²SCAN single point with electric field gradients on a coarser k-mesh as a check (3 atoms, 5,508 k-points): 30 s on 4 vCPUs (Intel Xeon).", "r²SCAN single point (3 atoms, 3,150 k-points): 31 s on 4 vCPUs (Intel Xeon).", "Together these used 8.3 vCPU-minutes."]}}